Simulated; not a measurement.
{"title": "H• breaking the last Si–Si back bond of (*Si)SiF₃, on Si(110), with one F on each top Si atom (after 2 F₂)", "sort": "a radical's attack on the last back bond", "process": "chemical etching, by neutral molecules or atoms in a vacuum, with no ions, light or solvent", "equation": "(*Si)SiF₃ + H(g) → *Si• + SiHF₃(g)", "notation": "A star marks an atom that is bound to the rest of the solid, a dot a dangling bond, and (g) one molecule or atom in the gas.", "surface": "Si(110), with one F on each top Si atom. It was made from the H-ended face, with F in place of each H. The surface had already been through (*Si)(*SiF)₂SiF + F₂(g) → (*Si)(*SiF)SiF₂ + *SiF₂. Then came (*Si)(*SiF)SiF₂ + F₂(g) → (*Si)SiF₃ + *SiF₂. Each earlier step gave the lowest such product that a search found, whatever its barrier.", "molecules": ["H, hydrogen atom"], "series": [{"series": "A radical breaks one of a surface atom's bonds (the surface: Si(110), with one F on each top Si atom; the site: 1; the bond: to *Si (a back bond); the atom's end groups: F₃; the atom's bonds to the solid: 1; the atom that the radical attacks: the reacting one; the earlier steps: 2 × F₂)", "what_changes": "the etchant", "here": "H"}, {"series": "A radical breaks one of a surface atom's bonds (the etchant: H; the atom's end groups: F₃; the atom's bonds to the solid: 1; the atom that the radical attacks: the reacting one; the earlier steps: 2 × F₂; the kind of bond: one to the solid)", "what_changes": "the surface and its site", "here": "Si(110), with one F on each top Si atom; site 1; (*Si)SiF₃; bond to *Si (a back bond)"}, {"series": "A radical breaks one of a surface atom's bonds (the etchant: H; the surface: Si(110), with one F on each top Si atom; the site: 1; the atom's end groups at first: F; the atom that the radical attacks: the reacting one; the kind of bond: one to the solid; the earlier steps' gas: F₂)", "what_changes": "the number of earlier steps on that atom, and where an atom has unlike bonds the one that breaks", "here": "2, (*Si)SiF₃, bond to *Si (a back bond)"}], "method": {"slab": "The slab was cut from the bulk crystal, with 5 atomic layers and an H-capped back. The lowest layer and its H are held. For this record DFT relaxed all but the 24 held atoms of the slab's 88 (Si₆₀H₁₂F₁₆), in a periodic cell of 11.53 by 10.87 Å at 90° (1.25 nm²) that is 27.5 Å high. The cell's sides and the held atoms' places were set beforehand, with our DFT code, another plane-wave PAW code.", "dft": "Plane-wave PAW DFT in VASP 6.6.1, with a cutoff of 500 eV, a 2×2 mesh of k-points shifted from Γ by 0.5 and 0.5 of a step, Gaussian smearing of 0.01 eV and a dipole correction. Each gas is one molecule in a box, at the same cutoff. The PAW datasets are VASP's F_GW_new, H_GW and Si, whose projectors are applied in real space on slabs. Structures were converged on r²SCAN+rVV10's own forces, to 0.03 eV/Å unless a doubt says otherwise, by our optimiser, in which a learned potential only chooses the next point. Each energy is then a single point from a fresh start, with its total moment held at a whole number. Where a closed shell on a slab had orbitals that polarise easily, or a narrow gap, a start with opposed moments was tried too, and a triplet if that won, if the gap was narrow or, in r²SCAN+rVV10, if one atom had filled and empty levels close together. A molecule with a small gap was tried at other total moments. Other methods began from r²SCAN+rVV10's moments, and on a slab kept an open shell's total. The lowest state is given, and that search can miss a lower one. The values in HSE06-D3(BJ), rev-vdW-DF2 and RPBE are such single points on r²SCAN+rVV10's structures, and not those methods' own minima or saddles. RPBE has no dispersion term, so can put a state that dispersion binds, as it does a large adsorbed molecule, far too high. Short launches in RPBE start each run, seed its spins, and print the charges of r²SCAN+rVV10's orbitals, which they then hold still. Their energies and forces, of which VASP can warn, aren't used. HSE06's exact exchange is on VASP's coarser grid (PRECFOCK = Fast), which by an estimate puts about 1% of such cases off by 0.02 to 0.05 eV, or over 10% of a small value.", "search": "Paths were searched with the potential PET-MAD (PET-MAD-S 1.6, learned from r²SCAN without spin), with D3(BJ) added. From 1 choice of reacting atoms it relaxed 96 poses with the bonds half made, tried to climb from 2 of them to saddles, and drove the bonds from 10 other starts, and found 12 paths, repeats included. One of the lowest paths was then tried in DFT. A path, or another reaction altogether, may exist. Beside those counts, a second search from 22 new starts, with another learned potential, offered DFT two further paths. Paths that begin after some other reaction were refused. The lowest product was also sought by a second search, from new starts. In a further try DFT led the etchant to the bond along 5 open lines, which PET-MAD had helped to choose. On a line, one of the etchant's atoms was held near points 0.2 Å apart while the rest relaxed roughly, and was then let go. Saddles were sought freely from the humps of any line that ended as asked. Of 5 starts, 3 gave the step's new bonds with no other change, and 2 took the etchant to another atom or bond. On 1 line of the former, the saddle that was found led elsewhere. That gave no whole path that could be used.", "zero_point_terms": "They are harmonic, from the vibrations of 9 atoms at and around the reacting bonds, with all the others held. DFT's are from central differences of 0.03 Å, which soften the turning of an X–H, so that a free H₂'s or HF's reads up to about 200i cm⁻¹. "}, "known_errors": ["For five abstractions of H from silanes and germane by H or Br atoms in the gas, whose measured activation energies are 0.03 to 0.22 eV, r²SCAN+rVV10 and HSE06-D3(BJ) gave no barrier, and CCSD(T) on r²SCAN+rVV10's paths was 67% too low, so all missed our mark. The highest step of one atom's removal didn't predict the measured activation energies of eight whole etches of Si and SiO₂, and missed our mark. Three of those, all by halogens or their atoms, had a stage for which no path to a stable product was found, and the other five were off by 0.8 eV on average (about 80%). These checks, and any counts of repeated searches, are from calculations in our DFT code, another code. The quickest 26 of 28 steps that were searched afresh in both codes had the same sort of outcome, though in one a search found only a part of the path. Their r²SCAN+rVV10 barriers and other energies differed by a mean 0.018 eV (under 2%), and by at most 0.05 eV but for two reaction energies (0.13 and 0.28 eV), whose searches probably found different products. The other 2 weren't compared.", "In a random 44 steps with a whole barrier, a harder search from another seed moved that by a mean 0.04 eV (3%), and lowered no highest saddle by over 0.05 eV, but in two it found only a barrier 0.3 or 0.5 eV (5 or 48%) higher. Of eight with a partial or stray path, it lowered one by 1.05 eV (75% of those barriers' mean). Of 11 with no barrier, it gave a saddle in one. ", "Energies are electronic ones, extrapolated to no smearing, with no zero-point, thermal or entropy terms and no spin–orbit coupling. They hold for this slab and coverage, and the slab's size wasn't varied for this case.", "A surface that earlier steps prepared may not be in its lowest form. ", "So the lack of a path doesn't show that this step is hard.", "The earlier steps leave the group in a pit, where its neighbours' new atoms can press on it, and its leaving relieves that strain. "], "doubts": ["Semilocal DFT spreads an unpaired electron too widely, which usually lowers a radical's barriers, and can remove them."], "reacting_bonds": {"mechanism_searched": "The radical binds to the reacting Si atom, and the bond parts. An attack on the bond's other atom is another step.", "where_the_product's_search_began": "directly", "bonds_to_form": ["Si49–H89"], "bonds_to_break": ["Si49–Si46"]}, "outcome": "No path for this step was found, so the barrier is unknown. The search ended thus: “The search hadn't ended after 172 DFT calculations.” The product is the lowest that a separate search with the potential found, relaxed by DFT. One line along which DFT led the etchant did end with the step's bonds made and parted, though it gave no saddle that leads there. In r²SCAN+rVV10 its rough points rose by up to 0.49 eV, and its top lay at +0.45 eV from the reactants apart. So from that line's start the barrier is probably no higher than that rise.", "values": [{"quantity": "barrier", "definition": "No path was found.", "eV": null}, {"quantity": "adsorption energy", "definition": "The energy of the adsorbed complex less that of the reactants apart. It's negative where the gas binds, before it reacts. Only places near the reacting sites were searched.", "eV": {"r²SCAN+rVV10": -0.04, "HSE06-D3(BJ)": -0.01, "rev-vdW-DF2": -0.04, "RPBE": 0.05}, "agreement": "The slab's 3 methods with dispersion agree on the sign, and span 0.03 eV. RPBE, without dispersion, has the opposite sign to r²SCAN+rVV10.", "zero_point_term_to_add_eV": {"r²SCAN+rVV10": 0.02}}, {"quantity": "reaction energy", "definition": "The energy of the products apart less that of the reactants apart. It's negative where the step releases energy.", "eV": {"r²SCAN+rVV10": -2.51, "HSE06-D3(BJ)": -2.65, "rev-vdW-DF2": -2.78, "RPBE": -4.09}, "agreement": "The slab's 3 methods with dispersion agree on the sign, and span 0.27 eV, or 11% of r²SCAN+rVV10's value. RPBE, without dispersion, has the same sign as r²SCAN+rVV10.", "zero_point_term_to_add_eV": {"r²SCAN+rVV10": 0.18}}], "states": {"about": "All of these are r²SCAN+rVV10's, unless a key names another method. An atom's number is its place in the cell, and a bonded neighbour is any atom within about 1.3 times the sum of the covalent radii, which at a saddle can be a mere contact. Energies count from the surface before the step, with any arriving gas far away. Stiff vibrations are the harmonic ones above 1300 cm⁻¹, of the atoms around the reacting bonds alone. An atom's moment is that within its Voronoi cell. A slab's gap and edges are those of the whole thin slab at its k-points, surface states and underside included, so they aren't the material's own. Those points omit Γ, so they can overstate even the slab's gap, and serve only to compare states. Where a molecule has no bound empty level, its LUMO is a state of its box. The dipole is the whole cell's, and is positive where its positive end is on top. Bader's charges are left out where their basins were doubtful, and on a slab with covalent bonds between like atoms, where their signs can mislead. Hirshfeld's are on another scale, and are usually several times smaller. ", "in_order": [{"state": "the surface before the step", "is": "a minimum", "lengths_Å": {"Si49–Si46": 2.35}, "bonded_neighbours_Å": {"Si46": "Si39 2.34, Si37 2.35, Si49 2.35, Si28 2.41", "Si49": "F87 1.58, F85 1.58, F73 1.59, Si46 2.35"}, "hirshfeld_charges_e": {"Si46": 0.0, "Si49": 0.46}, "gap_eV": {"r²SCAN+rVV10": 2.02, "HSE06-D3(BJ)": 2.46}, "band_edges_from_the_vacuum_eV": {"r²SCAN+rVV10": {"highest_filled": -7.05, "lowest_empty": -5.03}, "HSE06-D3(BJ)": {"highest_filled": -7.44, "lowest_empty": -4.97}}, "dipole_e_Å": -1.25}, {"state": "the arriving gas", "is": "an atom of H", "bonded_neighbours_Å": {"H89": "none"}, "hirshfeld_charges_e": {"H89": 0.0}, "moments_muB": {"molecule": 1.0, "H89": 1.0}}, {"state": "the adsorbed complex", "is": "a minimum off the path, the lowest that was found with the gas whole, which may lie at another site", "energy_eV": -0.04, "lengths_Å": {"H89–Si49": 3.18, "H89–F87": 2.78}, "bonded_neighbours_Å": {"Si49": "F87 1.58, F85 1.58, F73 1.59, Si46 2.35", "F87": "Si49 1.58", "H89": "none"}, "hirshfeld_charges_e": {"Si49": 0.44, "F87": -0.14, "H89": 0.02}, "moments_muB": {"cell": 1.0, "H89": 0.97}, "gap_eV": {"r²SCAN+rVV10": 2.02, "HSE06-D3(BJ)": 2.46}, "dipole_e_Å": -1.24}, {"state": "the surface after the step", "is": "a minimum", "bonded_neighbours_Å": {"Si46": "Si37 2.31, Si28 2.32, Si39 2.32"}, "hirshfeld_charges_e": {"Si46": 0.04}, "moments_muB": {"cell": 1.0, "Si46": 0.6}, "gap_eV": {"r²SCAN+rVV10": 1.13, "HSE06-D3(BJ)": 1.48}, "band_edges_from_the_vacuum_eV": {"r²SCAN+rVV10": {"highest_filled": -6.37, "lowest_empty": -5.25}, "HSE06-D3(BJ)": {"highest_filled": -6.65, "lowest_empty": -5.18}}, "dipole_e_Å": -1.16}, {"state": "the leaving gas", "is": "a molecule of SiHF₃", "lengths_Å": {"Si49–H89": 1.46}, "stiff_vibrations_per_cm": [2353], "bonded_neighbours_Å": {"Si49": "H89 1.46, F87 1.57, F85 1.57, F73 1.57", "H89": "Si49 1.46"}, "hirshfeld_charges_e": {"Si49": 0.61, "H89": -0.05}, "homo_lumo_gap_eV": {"r²SCAN+rVV10": 9.83, "HSE06-D3(BJ)": 10.44}}]}, "structures": {"about": "Positions in Å of the reacting groups and the atoms that hold them, with the vacuum along +z. The minima and saddles are r²SCAN+rVV10's. The slab is periodic in its plane, so two bonded atoms may be printed a cell apart.", "the surface before the step": "Si28 5.77 4.06 11.18; Si37 3.80 1.26 12.99; Si39 7.71 1.22 12.95; Si46 5.77 2.53 13.05; Si49 5.74 2.86 15.38; F73 5.81 1.40 16.00; F85 6.85 3.60 16.23; F87 4.32 3.35 15.89", "the surface after the step": "Si28 5.76 4.08 11.04; Si37 3.80 1.31 12.93; Si39 7.68 1.34 12.96; Si46 5.72 2.58 12.81"}, "run_times": ["r²SCAN+rVV10 relaxation in VASP, with the learned potential PET-MAD choosing the steps, 2 runs (84 atoms): 562 to 653 s each on 16 vCPUs (AMD EPYC).", "r²SCAN+rVV10 single point in VASP, after a rough start in RPBE, 17 runs (84 to 89 atoms): 249 to 968 s each on 32 vCPUs (AMD EPYC, Intel Xeon).", "search for the lowest product with the learned potential PET-MAD and D3(BJ), 3 runs (86 to 89 atoms): 116 to 288 s each on 16 vCPUs (AMD EPYC, Intel Xeon).", "r²SCAN+rVV10 relaxation of a molecule in VASP, with the learned potential PET-MAD choosing the steps, 4 runs (1 to 5 atoms): 103 to 169 s each on 8 vCPUs (AMD EPYC, Intel Xeon).", "r²SCAN+rVV10 single point of a molecule in VASP, after a rough start in RPBE, 4 runs (1 to 5 atoms): 95 to 146 s each on 8 vCPUs (AMD EPYC, Intel Xeon).", "r²SCAN+rVV10 relaxation in VASP, with the learned potential PET-MAD choosing the steps, 13 runs (84 to 89 atoms): 295 to 1,467 s each on 32 vCPUs (AMD EPYC, Intel Xeon).", "relaxations with the learned potential PET-MAD and D3(BJ) (88 atoms): 258 s on 8 vCPUs (AMD EPYC).", "search for the step's paths with the learned potential PET-MAD and D3(BJ), 2 runs (89 atoms): 436 to 1,094 s each on 16 vCPUs (AMD EPYC, Intel Xeon).", "starts for a second search with the learned potential PET-MAD and D3(BJ), 2 runs (89 atoms): 157 to 188 s each on 8 vCPUs (AMD EPYC).", "searches for saddles and their ends with a learned potential, and not DFT, 2 runs (89 atoms): 45 to 46 s each on one shared H100.", "single points on a second search's paths with the learned potential PET-MAD and D3(BJ) (89 atoms): 108 s on 4 vCPUs (AMD EPYC).", "r²SCAN+rVV10 search for saddles and their ends in VASP, with the learned potential PET-MAD choosing the steps, 2 runs (89 atoms): 4,869 to 86,791 s each on 32 vCPUs (AMD EPYC).", "first guesses at the step's saddles with the learned potential PET-MAD and D3(BJ) (89 atoms): 154 s on 16 vCPUs (AMD EPYC).", "relaxations with a learned potential, and not DFT (84 atoms): 3 s on one shared H100.", "checks of the proposed structures with the learned potential PET-MAD and D3(BJ) (89 atoms): 40 s on 8 vCPUs (AMD EPYC).", "rev-vdW-DF2 single point of a molecule in VASP, after a rough start in RPBE, 2 runs (1 to 5 atoms): 41 to 72 s each on 8 vCPUs (AMD EPYC, Intel Xeon).", "RPBE single point of a molecule in VASP, after a rough start in RPBE, 2 runs (1 to 5 atoms): 18 to 32 s each on 8 vCPUs (Intel Xeon).", "HSE06-D3(BJ) single point of a molecule in VASP, after a rough start in RPBE, 2 runs (1 to 5 atoms): 31 to 55 s each on 8 vCPUs (AMD EPYC, Intel Xeon).", "rev-vdW-DF2 single point in VASP, after a rough start in RPBE, 2 runs (88 atoms): 265 to 452 s each on 16 vCPUs (AMD EPYC).", "RPBE single point in VASP, after a rough start in RPBE, 2 runs (88 atoms): 232 to 269 s each on 16 vCPUs (AMD EPYC).", "HSE06-D3(BJ) single point in VASP, after a rough start in RPBE, 5 runs (84 to 89 atoms): 1,060 to 2,855 s each on 32 vCPUs (AMD EPYC, Intel Xeon).", "rev-vdW-DF2 single point in VASP, after a rough start in RPBE, 3 runs (84 to 89 atoms): 452 to 1,455 s each on 32 vCPUs (AMD EPYC, Intel Xeon).", "RPBE single point in VASP, after a rough start in RPBE, 3 runs (84 to 89 atoms): 270 to 390 s each on 32 vCPUs (AMD EPYC, Intel Xeon).", "r²SCAN+rVV10 force constants by finite differences in VASP, 5 runs (84 to 89 atoms): 3,359 to 10,076 s each on 32 vCPUs (AMD EPYC, Intel Xeon).", "r²SCAN+rVV10 force constants by finite differences in VASP, 2 runs (1 to 5 atoms): 307 to 754 s each on 8 vCPUs (AMD EPYC, Intel Xeon).", "search for open lines to the bond with the learned potential PET-MAD and D3(BJ) (89 atoms): 246 s on 16 vCPUs (Intel Xeon).", "r²SCAN+rVV10 search for a direct attack in VASP, with the learned potential PET-MAD choosing the steps, 5 runs (89 atoms): 5,031 to 25,466 s each on 32 vCPUs (AMD EPYC, Intel Xeon)."]}